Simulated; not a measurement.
{"formula": "CsGeBr3", "space_group": "Pm-3m", "property": "spin–orbit splittings at the band edges", "method": {"name": "r²SCAN with spin–orbit coupling", "program": "dft", "known_error": "In our tests on 11 semiconductors with no atom heavier than tellurium, r²SCAN's split-off energies were typically 5% under the measured ones (in Carrier and Wei, arXiv:cond-mat/0403409), while its gaps are usually too narrow, and its spin splittings have had only one test against measurement (Sakano et al., arXiv:1205.3005)."}, "notes": ["The bands, and so the gap, were made self-consistent with spin–orbit coupling, with no atom moved.", "The crystal has an inversion, which with time reversal keeps every level twofold, so no band's spins are split.", "The remaining notes are on the crystal's structure and ground state.", "A real form can lie above another if it is made at high pressure or temperature. DFT can also misrank two forms, as r²SCAN puts rutile above anatase, and hcp Co above bcc."], "caution": "The crystal's structure or ground state is in some doubt; see the notes after the results.", "structure": {"cell": {"a": 5.493}, "sites": [["Cs", "1a", 0, 0, 0], ["Ge", "1b", 0.5, 0.5, 0.5], ["Br", "3c", 0, 0.5, 0.5]], "relaxed_in": "r²SCAN+rVV10", "starting_structure": "a calculated one from the Materials Project"}, "values": {"r²SCAN_gap_without_the_coupling_eV": 0.57, "r²SCAN_gap_with_the_coupling_eV": 0.41, "valence_top_at": "R", "conduction_bottom_at": "R", "valence_spin_splitting_meV": 0, "valence_spin_splitting_coefficient_α_eV_Å": 0, "conduction_split_off_energy_eV": 0.21, "conduction_spin_splitting_meV": 0, "conduction_spin_splitting_coefficient_α_eV_Å": 0}, "ground_state": {"method": "r²SCAN+rVV10", "program": "dft", "energy_above_hull_meV_per_atom": 8, "magnetic_order": "none"}, "notes_on_the_results": {"notes": ["Without the coupling, the conduction edge at R is a threefold level. With it, the edge there is twofold, counting spins, and a fourfold level lies 209 meV higher, which is the split-off energy.", "Without the coupling, the valence edge isn't a threefold level that lies clear of the other bands, so it gets no split-off energy.", "The remaining notes are on the crystal's structure and ground state.", "The crystal lies 8 meV per atom above another structure of this formula, one from the Materials Project in space group R3m.", "At its size, the gap in r²SCAN+rVV10 is typically 20 to 40% too narrow, by our tests, and can be under half the real one."]}, "run_times": {"this_property": ["r²SCAN single point, 2 runs (5 atoms): 6 s (54 k-points) and 6 s (256 k-points) on 4 vCPUs (AMD EPYC).", "r²SCAN single point with band energies, 2 runs (5 atoms, 128 k-points): 4 s (bands at 2 k-points) and 7 s (bands at 48 k-points) on 4 vCPUs (AMD EPYC).", "r²SCAN+SOC single point with band energies (5 atoms, 5×5×5 k-mesh, with a search for the band edges over many further k-points): 5 s on 16 vCPUs (AMD EPYC).", "Together these used 2.9 vCPU-minutes."]}}